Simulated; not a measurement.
{"formula": "Ir4Ge5", "space_group": "P-4c2", "property": "effective masses", "method": {"name": "r²SCAN without spin–orbit coupling or phonons, as the bare bands' conductivity masses, averaged over each edge's carriers at 300 K", "program": "The DFT code and BoltzTraP2 26.3.1"}, "notes": ["A carrier's mass is the harmonic mean over directions.", "The distance to the next band is the least at one k-point, among the states within 0.1 eV of the edge.", "Spin–orbit coupling on its heavy atoms can change the masses markedly.", "Coordinates of k are in the reciprocal axes of the conventional cell.", "The remaining notes are on the crystal's structure and ground state.", "In an intermetallic compound, boride, carbide or silicide of a transition metal, the gap in r²SCAN can be too wide as well as too narrow."], "caution": "Some of these results are doubtful; see the notes after them.", "values": {"electron_mass_mₑ": 0.6, "electron_masses_by_direction_mₑ": {"in the ab plane": 0.7, "along c": 0.46}, "electron_density_of_states_mass_mₑ": 0.67, "effective_density_of_conduction_states_at_300_K_per_cm3": 1.4e+19, "conduction_bottom_at": "Γ", "distance_to_the_next_conduction_band_eV": 0.08, "hole_mass_mₑ": 0.31, "hole_masses_by_direction_mₑ": {"in the ab plane": 0.7, "along c": 0.15}, "hole_density_of_states_mass_mₑ": 1.2, "effective_density_of_valence_states_at_300_K_per_cm3": 3.3e+19, "valence_top_at": "near k = (0.12, 0.12, 0)", "distance_to_the_next_valence_band_eV": 0.76}, "structure": {"cell": {"a": 5.643, "c": 18.365}, "sites": [["Ir", "2a", 0, 0, 0.25], ["Ir", "2c", 0, 0, 0], ["Ir", "4h", 0.5, 0.5, 0.1361], ["Ir", "4i", 0, 0.5, 0.0557], ["Ir", "4i", 0, 0.5, 0.3237], ["Ge", "4e", 0.3222, 0.3222, 0.25], ["Ge", "8j", 0.1465, 0.2252, 0.6448], ["Ge", "8j", 0.1961, 0.341, 0.4445]], "relaxed_in": "r²SCAN", "starting_structure": "a calculated one from the Materials Project"}, "ground_state": {"method": "r²SCAN", "program": "dft", "energy_above_hull_meV_per_atom": 0, "magnetic_order": "none"}, "notes_on_the_results": {"notes": ["The gap of these bands, 0.22 eV, is well under HSE06's with spin–orbit coupling, 0.41, so a light band's mass is probably too light.", "The remaining notes are on the crystal's structure and ground state.", "Learned potentials relaxed some other structures of this formula and put them higher, and DFT didn't calculate them, so one may still be lower.", "The ground state's band edges weren't searched for again with spin–orbit coupling, so its gap with that may be too wide."], "on_the_method": {"known_error": "These bands' gap is far from HSE06's, which our tests don't cover, and a light band's mass can then be off by a factor of two or more."}}, "run_times": {"this_property": ["r²SCAN single point with band energies, 6 runs (36 atoms, 36 k-points): from 28 s (bands at 24 k-points) to 4.6 min (bands at 242 k-points) on 16 vCPUs (AMD EPYC), summing to 19 min.", "r²SCAN single point with band energies (36 atoms, 36 k-points, bands at 1 k-point): 55 s on 4 vCPUs (AMD EPYC).", "BoltzTraP2, band interpolation and Boltzmann transport (36 atoms, 7 bands, 592 irreducible k-points): 11 s on 4 vCPUs (AMD EPYC).", "Together these used 5.1 vCPU-hours."]}}